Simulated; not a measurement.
{"formula": "CoAl3O6", "space_group": "R3", "property": "Bader charges", "method": {"name": "r²SCAN+U (U = 2.3 eV on Co), with Bader's analysis of the density", "program": "our DFT code", "known_error": "In our tests on over 100 crystals, our DFT code's and VASP's mean charges of an element differed by 0.01 e in the median, and by about 0.3 e at most, in perchlorates, where our DFT code's match a calculation with all the electrons."}, "notes": ["A Bader charge is not an oxidation state: in a salt it's usually smaller, and in an alloy it also counts how the atoms share the space.", "Our own script averages the atoms' charges, and gives any maximum of the density on a bond between two like atoms of a non-metal or metalloid to those atoms.", "The remaining notes are on the crystal's structure and ground state.", "In a compound of low-spin Fe, Co or Ni without moments, the gap in r²SCAN+U can be too wide as well as too narrow."], "values": {"mean_charges_e": {"Co": 1.52, "Al": 2.59, "O": -1.55}, "mean_basin_volumes_Å3": {"Co": 7.2, "Al": 3.2, "O": 11.4}}, "structure": {"cell": {"a": 4.764, "c": 12.998}, "sites": [["Co", "3a", 0, 0, 0], ["Al", "3a", 0, 0, 0.199], ["Al", "3a", 0, 0, 0.4934], ["Al", "3a", 0, 0, 0.6947], ["O", "9b", 0.0267, 0.6692, 0.7626], ["O", "9b", 0.0315, 0.3612, 0.2616]], "relaxed_in": "r²SCAN+U (U = 2.3 eV on Co)", "starting_structure": "a calculated one, made by putting other elements into a structure from the Materials Project or the Crystallography Open Database and relaxing it with the learned potential PET-OMat"}, "ground_state": {"method": "r²SCAN+U", "program": "our DFT code", "energy_above_hull_meV_per_atom": 23, "magnetic_order": "none"}, "run_times": {"this_property": ["Our DFT code, r²SCAN+U single point with Bader charges (10 atoms, 448 k-points): 25 s on 4 vCPUs (AMD EPYC)."]}}